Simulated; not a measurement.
{"formula": "BaPt(AsO4)2", "space_group": "P-3", "property": "phonon spectrum", "method": {"name": "harmonic phonons by finite displacements in r²SCAN", "program": "The DFT code for the forces and phonopy 4.13 for the interpolation, with our own scripts for the force constants and sums", "known_error": "In our tests of r²SCAN on insulators without moments, the highest optical frequency at Γ, without any longitudinal shift, was typically 1.3% from the measured one (91 crystals) and the entropy at 298 K 1.2% (62), with nine in ten within about 6 and 4%, but one soft polar mode was 30% too low."}, "notes": ["The force constants are from frozen waves at 4 distinct wavevectors, on a superlattice that is at least 9 Å across.", "The LO–TO splitting is from Born charges and ε∞ found by perturbation theory with r²SCAN.", "The optical frequencies at Γ are without the shift of the longitudinal modes.", "On a superlattice under 10 Å across the displacements may be off by 5% or more, since it has few of the long waves on which they rest.", "The sums over the modes are given whether or not the crystal survives to each temperature, and leave out anharmonicity and thermal expansion.", "An instability between the calculated wavevectors could be missed, as could a weak one to a uniform strain.", "The Debye temperature is that of a Debye spectrum with the same mean frequency, and can lie far from the usual one, which rests on the sound waves.", "The dispersion's lines are in the reciprocal axes of the conventional cell, and run from Γ up to the wave that doubles the primitive cell. A point with * is interpolated, which is least sure for the lowest branches, and can make a real mode imaginary. At ζ = 0 the longitudinal modes have their shift for that direction. On a superlattice under 10 Å across, a low mode with * can be off by half or more, as one was in our test of HfVGe.", "The values leave out spin–orbit coupling.", "The remaining notes are on the crystal's structure and ground state.", "In our tests on compounds of Rh, Ir, Pd, Pt or Au with oxygen or a halogen, the gap in r²SCAN was typically 30 to 50% narrower than HSE06's, which may itself be too wide."], "structure": {"cell": {"a": 4.941, "c": 7.956}, "sites": [["Ba", "1a", 0, 0, 0], ["Pt", "1b", 0, 0, 0.5], ["As", "2d", "1/3", "2/3", 0.2858], ["O", "2d", "1/3", "2/3", 0.0766], ["O", "6g", 0.0133, 0.3212, 0.3432]], "relaxed_in": "r²SCAN", "starting_structure": "a calculated one from the Alexandria database"}, "values": {"has_imaginary_modes": false, "highest_frequency_cm-1": 895, "optical_frequencies_at_gamma_cm-1": [73, 73, 93, 115, 115, 156, 156, 161, 215, 215, 250, 253, 253, 294, 321, 321, 334, 334, 336, 444, 501, 501, 506, 539, 539, 768, 768, 788, 834, 848, 848, 859, 893], "highest_longitudinal_frequency_at_gamma_cm-1": 895, "frequencies_at_zone_boundary_cm-1": {"A": [46, 46, 55, 57, 57, 102, 104, 104, 170, 185, 185, 193, 193, 250, 263, 263, 305, 316, 316, 334, 334, 335, 444, 500, 500, 519, 539, 539, 768, 768, 827, 834, 847, 847, 894, 894], "M": [64, 65, 78, 85, 100, 100, 124, 132, 155, 183, 184, 194, 204, 216, 241, 269, 278, 311, 316, 330, 343, 357, 449, 492, 495, 527, 550, 565, 766, 770, 803, 831, 848, 861, 866, 881], "L": [66, 67, 76, 81, 92, 107, 128, 133, 155, 172, 185, 194, 204, 217, 240, 280, 280, 307, 318, 326, 335, 361, 448, 492, 494, 523, 551, 567, 766, 770, 798, 833, 848, 862, 864, 880]}, "dispersion_cm-1": {"(ζ, 0, 0)": {"ζ = 0": [0, 0, 0, 73, 83, 93, 115, 115, 156, 161, 165, 215, 215, 250, 253, 260, 294, 321, 334, 334, 336, 354, 444, 501, 501, 506, 539, 554, 768, 788, 834, 848, 848, 858, 859, 893], "ζ = 1/4*": [46, 51, 77, 80, 83, 97, 113, 126, 157, 172, 176, 193, 211, 243, 249, 263, 285, 312, 326, 330, 341, 354, 454, 473, 512, 523, 543, 558, 766, 776, 813, 840, 849, 860, 871, 886], "ζ = 1/2": [64, 65, 78, 85, 100, 100, 124, 132, 155, 183, 184, 194, 204, 216, 241, 269, 278, 311, 316, 330, 343, 357, 449, 492, 495, 527, 550, 565, 766, 770, 803, 831, 848, 861, 866, 881]}, "(ζ, ζ, 0)": {"ζ = 0": [0, 0, 0, 73, 83, 93, 115, 115, 156, 161, 165, 215, 215, 250, 253, 260, 294, 321, 334, 334, 336, 354, 444, 501, 501, 506, 539, 554, 768, 788, 834, 848, 848, 858, 859, 893], "ζ = 1/3*": [55, 78, 80, 80, 101, 101, 130, 130, 153, 189, 189, 199, 208, 208, 210, 264, 305, 305, 328, 331, 331, 354, 465, 465, 495, 551, 551, 554, 771, 780, 780, 842, 842, 863, 863, 877], "ζ = 1/2": [64, 65, 78, 85, 100, 100, 124, 132, 155, 183, 184, 194, 204, 216, 241, 269, 278, 311, 316, 330, 343, 357, 449, 492, 495, 527, 550, 565, 766, 770, 803, 831, 848, 861, 866, 881]}, "(0, 0, ζ)": {"ζ = 0": [0, 0, 0, 73, 73, 115, 115, 126, 156, 156, 161, 215, 215, 250, 253, 253, 303, 321, 321, 334, 334, 336, 444, 501, 501, 519, 539, 539, 768, 768, 826, 834, 848, 848, 893, 895], "ζ = 1/4*": [27, 27, 35, 68, 68, 109, 109, 115, 166, 168, 168, 207, 207, 250, 258, 258, 304, 318, 318, 334, 334, 336, 444, 501, 501, 519, 539, 539, 768, 768, 827, 834, 847, 847, 893, 894], "ζ = 1/2": [46, 46, 55, 57, 57, 102, 104, 104, 170, 185, 185, 193, 193, 250, 263, 263, 305, 316, 316, 334, 334, 335, 444, 500, 500, 519, 539, 539, 768, 768, 827, 834, 847, 847, 894, 894]}}, "density_of_states": {"bin_width_cm-1": 50, "percent_of_modes": [1, 13, 8, 11, 8, 6, 12, 2, 1, 6, 7, 4, 0, 0, 0, 7, 6, 8]}, "mean_frequency_cm-1": 389, "mean_frequency_by_element_cm-1": {"Ba": 79, "Pt": 204, "As": 326, "O": 467}, "debye_temperature_of_the_mean_frequency_K": 747, "widest_gap_cm-1": 198, "branch_groups": [{"branches": 22, "range_cm-1": [0, 361], "kinetic_energy_percent": {"O": 54, "As": 20, "Ba": 14, "Pt": 12}}, {"branches": 6, "range_cm-1": [444, 567], "kinetic_energy_percent": {"O": 85, "As": 10}}, {"branches": 8, "range_cm-1": [765, 895], "kinetic_energy_percent": {"O": 88, "As": 11}}], "zero_point_energy_meV_per_atom": 72.4, "vibrational_free_energy_meV_per_atom": {"50 K": 72, "100 K": 70, "200 K": 59, "298 K": 41, "600 K": -50, "1000 K": -223}, "vibrational_entropy_J_per_K_mol_atoms": {"50 K": 2.1, "100 K": 6.4, "200 K": 14.5, "298 K": 21.0, "600 K": 35.5, "1000 K": 47.4}, "isochoric_heat_capacity_J_per_K_mol_atoms": {"50 K": 4.0, "100 K": 8.7, "200 K": 14.7, "298 K": 18.2, "600 K": 22.6, "1000 K": 24.0}, "isochoric_specific_heat_at_298_K_J_per_g_K": 0.358, "mean_on_site_force_constant_N_per_m": {"Ba": 60, "Pt": 733, "As": 739, "O": 272}, "rms_displacement_along_one_axis_at_298_K_Å": {"Ba": 0.105, "Pt": 0.065, "As": 0.074, "O": 0.104}, "rms_displacement_along_one_axis_at_0_K_Å": {"Ba": 0.041, "Pt": 0.027, "As": 0.035, "O": 0.06}, "rms_displacement_by_axis_at_298_K_Å": {"Ba": {"c": 0.106, "perpendicular to c": 0.104}, "Pt": {"c": 0.076, "perpendicular to c": 0.059}, "As": {"c": 0.083, "perpendicular to c": 0.069}, "O": {"c": 0.117, "perpendicular to c": 0.097}}}, "ground_state": {"method": "r²SCAN", "program": "dft", "energy_above_hull_meV_per_atom": 26, "magnetic_order": "none"}, "notes_on_the_results": {"notes": ["The zone's boundary is listed only where a wave doubles the cell. The softest mode there has 46% of its kinetic energy on Pt, 28% on As and 26% on O, and moves the atoms mostly perpendicular to c."]}, "run_times": {"this_property": ["r²SCAN single point, 15 runs (12 atoms, 144 k-points): 18 to 35 s each on 4 vCPUs (Intel Xeon), summing to 7.7 min.", "r²SCAN single point, 45 runs (24 atoms, 72 k-points): 15 to 42 s each on 16 vCPUs (Intel Xeon), summing to 17 min.", "r²SCAN DFPT permittivity and Born charges with their ground state (12 atoms, 150 k-points, further k-points of its own for the field's response): 9 s on 16 vCPUs (Intel Xeon).", "phonopy, phonon spectrum and thermal properties from given force constants (12 atoms): 4 s on 4 vCPUs (AMD EPYC).", "phonopy, phonon density of states from given force constants (12 atoms): 3 s on 4 vCPUs (AMD EPYC).", "phonopy, phonon dispersion from given force constants (12 atoms): 2 s on 4 vCPUs (AMD EPYC).", "Together these used 5.2 vCPU-hours."]}}